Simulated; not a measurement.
{"formula": "BaYAlSe4", "space_group": "P2_1/m", "property": "spin–orbit splittings at the band edges", "method": {"name": "r²SCAN with spin–orbit coupling", "program": "dft", "known_error": "In our tests on 11 semiconductors with no atom heavier than tellurium, r²SCAN's split-off energies were typically 5% under the measured ones (in Carrier and Wei, arXiv:cond-mat/0403409), while its gaps are usually too narrow, and its spin splittings have had only one test against measurement (Sakano et al., arXiv:1205.3005)."}, "notes": ["The bands, and so the gap, were made self-consistent with spin–orbit coupling, with no atom moved.", "The crystal has an inversion, which with time reversal keeps every level twofold, so no band's spins are split.", "Coordinates of k are in the reciprocal axes of the conventional cell.", "The remaining notes are on the crystal's structure and ground state.", "The gap in r²SCAN+rVV10 is typically 20 to 30% too narrow, by our tests."], "structure": {"cell": {"a": 6.741, "b": 6.951, "c": 8.671, "beta": 107.77}, "sites": [["Ba", "2e", 0.2454, 0.25, 0.0595], ["Y", "2e", 0.2265, 0.25, 0.5544], ["Al", "2e", 0.7703, 0.25, 0.6762], ["Se", "2e", 0.5531, 0.25, 0.4098], ["Se", "2e", 0.5766, 0.25, 0.86], ["Se", "4f", 0.012, 0.508, 0.7207]], "relaxed_in": "r²SCAN+rVV10", "starting_structure": "a calculated one from the Alexandria database"}, "values": {"r²SCAN_gap_without_the_coupling_eV": 1.78, "r²SCAN_gap_with_the_coupling_eV": 1.75, "valence_top_at": "Γ", "conduction_bottom_at": "zone-boundary point k = (0.5, 0, 0)", "valence_spin_splitting_meV": 0, "valence_spin_splitting_coefficient_α_eV_Å": 0, "conduction_spin_splitting_meV": 0, "conduction_spin_splitting_coefficient_α_eV_Å": 0}, "ground_state": {"method": "r²SCAN+rVV10", "program": "dft", "energy_above_hull_meV_per_atom": 64, "magnetic_order": "none"}, "notes_on_the_results": {"notes": ["Without the coupling, neither edge is a threefold level that lies clear of the other bands, so no split-off energy is given."]}, "run_times": {"this_property": ["r²SCAN single point, 2 runs (14 atoms): 9 s (24 k-points) and 22 s (96 k-points) on 4 vCPUs (AMD EPYC).", "r²SCAN single point with band energies, 2 runs (14 atoms, 24 k-points): 9 s (bands at 46 k-points) and 16 s (bands at 84 k-points) on 16 vCPUs (AMD EPYC).", "r²SCAN single point with band energies (14 atoms, 24 k-points, bands at 20 k-points): 19 s on 4 vCPUs (AMD EPYC).", "r²SCAN+SOC single point with band energies (14 atoms, 24 k-points, with a search for the band edges over many further k-points): 21 s on 16 vCPUs (AMD EPYC).", "Together these used 16 vCPU-minutes."]}}